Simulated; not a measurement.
{"formula": "Ag2PbSnBr6", "space_group": "R-3", "property": "orbital make-up of the electronic states", "method": {"name": "r²SCAN+rVV10, with Löwdin's projections of the states", "program": "our DFT code", "known_error": "In our tests on 61 crystals, our DFT code and VASP agreed within 0.05 eV on a centre and 1 point on a share nine times in ten, but another choice of orbitals often changes a share by 10 to 60% of itself, and typically moves a centre by 0.1 eV, or by 0.3 for an early metal's d and 0.7 for a metal's p."}, "notes": ["Our DFT code projects the states on free atoms' orbitals, made orthogonal by Löwdin's method, and our own script averages over energy, so counts and shares are approximate.", "A shell's centre is the mean energy of the middle 80% of its filled states, over all its element's atoms, and its marks are the means around their 10% and 90% points. Its count includes its share of the bonds, so a formally empty shell has one too.", "Energies are from the valence-band top, and states are counted down to −12 eV, or −17 for Pb 6s, Pb 6p, Sn 5s, Sn 5p and Br 4p. A shell may have gaps between its marks, so its centre is a mean and needn't be a level. Weight in a distant band can pull a mark far out, and the centre too.", "The shares of the highest filled and the lowest empty state are means over any states that are degenerate with them. Those within 0.3 eV can differ, since a flatter band nearby can outweigh that state.", "The rest of the states lies in shells that aren't named, such as most elements' outer s, or in no orbital, as between the atoms. Most metals' empty p shells aren't projected on, so their neighbours' counts and shares take in part of that weight.", "These states are calculated without spin–orbit coupling, which would split Br 4p, Pb 6p and Sn 5p.", "The remaining notes are on the crystal's structure and ground state.", "r²SCAN+rVV10 puts Cu's and Ag's filled d levels too high, so such a compound's gap is typically 1 to 2 eV too narrow, and can close.", "With spin–orbit coupling a gap in r²SCAN+rVV10 is usually too narrow, so it needn't be nearer the real one than the gap without."], "caution": "The crystal's structure or ground state is in some doubt; see the notes after the results.", "structure": {"cell": {"a": 7.183, "c": 20.799}, "sites": [["Ag", "6c", 0, 0, 0.3315], ["Pb", "3a", 0, 0, 0], ["Sn", "3b", 0, 0, 0.5], ["Br", "18f", 0.0038, 0.3498, 0.9189]], "relaxed_in": "r²SCAN+rVV10", "starting_structure": "a calculated one from the Alexandria database"}, "values": {"filled_shells": {"Ag 4d": {"electrons_per_atom": 9.9, "centre_eV": -2.59, "lower_mark_eV": -3.8, "upper_mark_eV": -1.0}, "Pb 6s": {"electrons_per_atom": 2.0, "centre_eV": -7.29, "lower_mark_eV": -8.6, "upper_mark_eV": -1.5}, "Pb 6p": {"electrons_per_atom": 1.4, "centre_eV": null, "lower_mark_eV": null, "upper_mark_eV": -1.9}, "Sn 5s": {"electrons_per_atom": 1.9, "centre_eV": -5.3, "lower_mark_eV": -7.8, "upper_mark_eV": -0.4}, "Sn 5p": {"electrons_per_atom": 1.5, "centre_eV": null, "lower_mark_eV": null, "upper_mark_eV": -1.7}, "Br 4p": {"electrons_per_atom": 5.4, "centre_eV": -2.7, "lower_mark_eV": -4.3, "upper_mark_eV": -0.9}}, "shares_within_0.3_eV_of_the_valence_band_top_percent": {"Br 4p": 62, "Ag 4d": 17, "Sn 5s": 16, "Pb 6s": 2, "Pb 6p": 1, "Sn 5p": 1, "the rest": 2}, "shares_within_0.3_eV_of_the_conduction_band_bottom_percent": {"Sn 5p": 41, "Pb 6p": 31, "Br 4p": 9, "the rest": 18}, "shares_of_the_highest_filled_state_percent": {"Br 4p": 68, "Sn 5s": 18, "Pb 6s": 11, "Ag 4d": 1, "the rest": 2}, "shares_of_the_lowest_empty_state_percent": {"Sn 5p": 43, "Pb 6p": 34, "Br 4p": 5, "the rest": 17}}, "ground_state": {"method": "r²SCAN+rVV10", "program": "our DFT code", "energy_above_hull_meV_per_atom": 43, "magnetic_order": "none"}, "notes_on_the_results": {"notes": ["Part of Pb 6p lies far down, among the s bands, which pull its lower mark down to −14.9 eV, and can pull its centre too, which comes out at −4.73 eV, so neither is given as a value.", "Part of Sn 5p lies far down, among the s bands, which pull its lower mark down to −14.8 eV, and can pull its centre too, which comes out at −4.85 eV, so neither is given as a value.", "The remaining notes are on the crystal's structure and ground state.", "The crystal's relaxation moved far from the starting structure.", "The crystal's relaxation began in space group R3 with 10 atoms in the primitive cell, and ended within 0.03 Å of the higher symmetry of space group R-3."]}, "run_times": {"this_property": ["Our DFT code, r²SCAN+rVV10 single point with density of states (10 atoms, 5×5×5 k-mesh, 10×10×10 k-mesh for the density of states): 53 s on 16 vCPUs (Intel Xeon)."]}}